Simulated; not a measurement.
{"formula": "Zn2TeSe", "space_group": "P-4m2", "property": "orbital make-up of the electronic states", "method": {"name": "r²SCAN+rVV10, with Löwdin's projections of the states", "program": "our DFT code", "known_error": "In our tests on 61 crystals, our DFT code and VASP agreed within 0.05 eV on a centre and 1 point on a share nine times in ten, but another choice of orbitals often changes a share by 10 to 60% of itself, and typically moves a centre by 0.1 eV, or by 0.3 for an early metal's d and 0.7 for a metal's p."}, "notes": ["Our DFT code projects the states on free atoms' orbitals, made orthogonal by Löwdin's method, and our own script averages over energy, so counts and shares are approximate.", "A shell's centre is the mean energy of the middle 80% of its filled states, over all its element's atoms, and its marks are the means around their 10% and 90% points. Its count includes its share of the bonds, so a formally empty shell has one too.", "In our tests against measurement (in arXiv:1505.05245 and arXiv:2007.11150), r²SCAN put the d states of Zn and Cd 1.6 to 3.2 eV too high.", "Energies are from the valence-band top, and states are counted down to −17 eV. A shell may have gaps between its marks, so its centre is a mean and needn't be a level. Weight in a distant band can pull a mark far out, and the centre too.", "The shares of the highest filled and the lowest empty state are means over any states that are degenerate with them. Those within 0.3 eV can differ, since a flatter band nearby can outweigh that state.", "These states are calculated without spin–orbit coupling, which would split Se 4p and Te 5p.", "The remaining notes are on the crystal's structure and ground state.", "The gap in r²SCAN+rVV10 is typically 20 to 30% too narrow, by our tests.", "With spin–orbit coupling a gap in r²SCAN+rVV10 is usually too narrow, so it needn't be nearer the real one than the gap without."], "caution": "Some of these results are doubtful; see the notes after them.", "structure": {"cell": {"a": 4.152, "c": 5.847}, "sites": [["Zn", "2g", 0, 0.5, 0.2686], ["Te", "1a", 0, 0, 0], ["Se", "1c", 0.5, 0.5, 0.5]], "relaxed_in": "r²SCAN+rVV10", "starting_structure": "a calculated one from the Open Quantum Materials Database"}, "values": {"filled_shells": {"Zn 3d": {"electrons_per_atom": 10.0, "centre_eV": -6.81, "lower_mark_eV": -7.0, "upper_mark_eV": -6.5}, "Te 5s": {"electrons_per_atom": 1.9, "centre_eV": -11.12, "lower_mark_eV": -11.5, "upper_mark_eV": -7.6}, "Te 5p": {"electrons_per_atom": 5.1, "centre_eV": -2.35, "lower_mark_eV": -5.4, "upper_mark_eV": -0.7}, "Se 4p": {"electrons_per_atom": 5.2, "centre_eV": -2.89, "lower_mark_eV": -5.7, "upper_mark_eV": -1.2}}, "shares_within_0.3_eV_of_the_valence_band_top_percent": {"Te 5p": 61, "Se 4p": 30, "Zn 3d": 5, "the rest": 3}, "shares_within_0.3_eV_of_the_conduction_band_bottom_percent": {"Te 5s": 11, "Se 4p": 4, "Te 5p": 3, "the rest": 81}, "shares_of_the_highest_filled_state_percent": {"Te 5p": 65, "Se 4p": 28, "Zn 3d": 5, "the rest": 2}, "shares_of_the_lowest_empty_state_percent": {"Te 5s": 14, "the rest": 86}}, "ground_state": {"method": "r²SCAN+rVV10", "program": "our DFT code", "energy_above_hull_meV_per_atom": 25, "magnetic_order": "none"}, "notes_on_the_results": {"notes": ["At the conduction-band bottom the band is so light that few k-points lie near it, so the shares within 0.3 eV of it may be off by 10 points.", "The rest of the states lies in shells that aren't named, such as most elements' outer s, or in no orbital, as between the atoms. At the conduction-band bottom it is so large that the named shells are a poor description. Most metals' empty p shells aren't projected on, so their neighbours' counts and shares take in part of that weight.", "The remaining notes are on the crystal's structure and ground state.", "Another structure of this formula, one from Alexandria in space group I-42d, lies 11 meV per atom below the crystal."]}, "run_times": {"this_property": ["Our DFT code, r²SCAN+rVV10 single point with density of states (4 atoms, 180 k-points, 1,960-point k-mesh for the density of states): 23 s on 4 vCPUs (AMD EPYC)."]}}